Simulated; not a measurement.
{"formula": "HgCdTeSe", "space_group": "R3m", "property": "point defect", "of": {"defect": "Li on Cd's site"}, "method": {"name": "HSE06 supercell at one k-point, with the atoms held where r²SCAN+rVV10 left them after a search in PBEsol, and corrected for its size", "program": "VASP 6.6.1, with our DFT code for the band gap and the permittivities, and pydefect 0.10.1 for the correction", "known_error": "Only two deep acceptors' levels were checked, which were 0.06 and 0.13 eV deeper than measured; those tests had no host whose gap r²SCAN closes."}, "notes": ["Charges from +1 to −1 were calculated, in a supercell of 48 atoms whose images lie 11.8 Å apart. There, at one mean-value k-point, away from Γ, VASP relaxed ten defect structures with PBEsol, and then, with r²SCAN+rVV10, the best at each charge that the defect held. A relaxation stops, often at its first step in the second functional, once it is predicted to gain under 4 meV more in the first or 8 meV in the second, and that gain is counted. One that runs out of steps may have up to 50 meV left. The size correction (after Kumagai and Oba) uses a static permittivity of 13.4 to 15.1 by axis, from our DFT code's perturbation theory with r²SCAN. That functional gives this crystal next to no gap, so the permittivity is a rough one, from a coarse k-mesh that avoids the points of high symmetry.", "A shallow level's depth isn't the hybrid's own, since the model takes its mass and permittivity from the study in r²SCAN."], "caution": "Some of these results are doubtful; see the notes after them.", "structure": {"cell": {"a": 4.474, "c": 21.856}, "sites": [["Hg", "3a", 0, 0, 0], ["Cd", "3a", 0, 0, 0.4892], ["Te", "3a", 0, 0, 0.6189], ["Se", "3a", 0, 0, 0.122]], "relaxed_in": "r²SCAN+rVV10", "starting_structure": "a calculated one from the Alexandria database"}, "values": {"host_band_gap_eV": 0.4, "stable_charges": [0, -1], "transition_levels": [{"charges": "0/-1", "above_valence_band_eV": 0.03, "below_conduction_band_eV": 0.38, "kind": "shallow acceptor"}]}, "ground_state": {"method": "r²SCAN+rVV10", "program": "our DFT code", "energy_above_hull_meV_per_atom": 41, "magnetic_order": "none"}, "notes_on_the_results": {"notes": ["VASP then ran HSE06 on two of the defect's structures and on the perfect cell, with the atoms held. Those are the states that were stable in r²SCAN or might become so, and the hybrid hasn't tested any other charge. The valence-band top is the perfect cell's highest level, moved by r²SCAN's step from its k-point to the true top, and the gap of 0.4 eV is HSE06's by our DFT code. Spin–orbit coupling is left out, and may narrow that gap by up to a few tenths of an eV.", "As the Fermi level rises through the gap, the defect's charge goes from 0 to −1. (0/−1) is shallow: no deeper state of its hole was found, and a hydrogen-like model with a calculated band mass of 0.4 free-electron masses binds it by roughly 0.026 eV. No positive state was found to be stable in the gap.", "Counting from the valence-band top, the study from r²SCAN+rVV10's energies, in the same gap, has (0/−1) shallow, about 0.026 eV from the valence-band top by a hydrogen-like model.", "At a charge of −1, it has 3 Se at 2.62 Å and 1 Te at 2.82 Å, where Cd had 3 Se at 2.69 Å and 1 Te at 2.83 Å.", "In HSE06 some of the charge is in a band at a charge of 0, so that state is left out.", "These further numbers aren't settled. A state at a charge of 0 isn't counted, since some of the charge is in a band. If it is counted, then by HSE06's own states, at 0 and −1, (0/−1) lies 0.02 eV inside the valence band. The energy of so spread a hole depends on the cell. At its one k-point, the perfect crystal's highest filled level lies 0.23 eV below the valence-band top, and the hole gains up to 0.09 eV by exchange with itself.", "With so narrow a gap in r²SCAN the bands are far from parabolic, so the band mass is rough, and so is a shallow level's depth. Only the nearest neighbours are listed, so longer bonds may be left out.", "In r²SCAN+rVV10 the crystal's bands meet or nearly do, so its step to the valence-band top is rough.", "The remaining notes are on the crystal's structure and ground state.", "The ground state's bands, in r²SCAN+rVV10, touch or overlap only slightly, and that functional can close a real gap."]}, "run_times": {"this_property": ["Our DFT code, r²SCAN single point, 2 runs (4 atoms): 7 s (108 k-points) and 29 s (1,728 k-points) on 4 vCPUs (AMD EPYC).", "Our DFT code, r²SCAN single point with band energies, 2 runs (4 atoms, 392 k-points): 11 s (bands at 3 k-points) and 26 s (bands at 180 k-points) on 4 vCPUs (AMD EPYC).", "Our DFT code, r²SCAN single point with band energies (4 atoms, 392 k-points, bands at 663 k-points): 16 s on 16 vCPUs (AMD EPYC).", "Our DFT code, HSE06 single point (4 atoms, 108 k-points): 21 s on 16 vCPUs (AMD EPYC).", "Our DFT code, HSE06 single point with band energies (4 atoms, 108 k-points, bands at 3 k-points): 17 s on 16 vCPUs (Intel Xeon 6975P-C).", "Our DFT code, r²SCAN single point with band energies (4 atoms, 196 k-points, bands at 4 k-points): 5 s on 4 vCPUs (Intel Xeon 6975P-C).", "Our DFT code, r²SCAN DFPT permittivity and Born charges with their ground state (4 atoms, 64 k-points): 6.3 min on 4 vCPUs (Intel Xeon Platinum 8124M).", "Our DFT code, r²SCAN DFPT Γ-point phonons with their ground state (4 atoms, 64 k-points): 31 s on one H100 GPU.", "pydefect, finite-size charge corrections, 10 runs: 2 to 3 s each on 4 vCPUs (AMD EPYC), summing to 23 s.", "Its runs, timed or not, include those on the perfect crystal, and the semilocal search for the defect's structures."]}}